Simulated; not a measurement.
{"material": "amorphous SiO₂/largely crystalline HfO₂ with an oxide layer of 75% Th and 25% Ba", "family": "dipole layers between amorphous silica and largely crystalline hafnia", "design": {"dopant": "Th", "codopant": "Ba", "share": 25}, "added_cations_1e14_per_cm2": {"Ba": 1.81, "Th": 5.44}, "method": "Learned potentials made this structure. NEP89 quenched the two films, and PET-MAD relaxed them, and then, with every mass set to 25 u, melted the middle of the stack at 5000 K, held it at 3200 K for 4.5 ps, cooled it to 1400 K in 9 ps and then to 100 K, and relaxed it. r²SCAN at 500 eV (PAW, Γ point, dipole correction) then relaxed it for up to 12 steps, towards 0.12 eV/Å. Atoms tagged 0 stayed where the potentials put them, and those tagged 2 moved as one body. The undoped stacks' and crystalline oxides' values were calculated beforehand in the DFT code, with the same PAW files. A threshold shift is the vacuum step of a blank, which is the same stack with a layer of HfO₂, less this stack's.", "check_against_measurements": "This method missed its check: for six elements, differences between mean shifts were 0.32 V off, where 0.25 was allowed and predicting no change gives 0.44. That supports a large change's direction, and not its size. The other quantities are unchecked. No measured shift was compared for Ba. No measured shift was compared for Th.", "limits": "There is no silicon channel, gate metal or fixed charge, and the layer was put at the interface by hand. The potentials have no explicit long-range electrostatics. PET-MAD's energies favour large dipoles more than r²SCAN's do, so it probably exaggerates differences between layers. The slab's free faces can set its gap. The melt's height is fixed by an assumed volume for each oxide, which the added thickness mostly repeats.", "note": "This is one small glass. Its step scatters from glass to glass by 0.6 to 1.2 V, depending on the layer, so only the mean of many is a prediction. A state's shares are as the DFT code divides it among the atoms, and another division would give other shares.", "zero_of_the_shifts": "The blank only adds HfO₂ to HfO₂, which should shift nothing, yet its vacuum step lies 0.26 ± 0.05 V from that of the stack with no layer, for an unknown cause. So the zero of these shifts is unsure by about that much, and those from the blank were mostly more negative than the measured ones.", "threshold_shift_of_all_cells_V": {"mean": -0.793, "standard_error": 0.072, "cells": 128, "mean_from_the_stack_with_no_layer": -0.529}, "r2SCAN": {"vacuum_step_hafnia_less_silica_eV": 0.126, "slab_gap_eV": 3.912, "highest_filled_state_shares": {"Si": 0.0, "O": 0.94, "Hf": 0.02, "Ba": 0.0, "Th": 0.04}, "lowest_empty_state_shares": {"Si": 0.22, "O": 0.7, "Hf": 0.02, "Ba": 0.04, "Th": 0.03}, "threshold_shift_V": -1.727, "largest_force_left_eV_per_angstrom": 0.057, "dopants": {"Ba": {"effective_coordination_number": 4.66, "oxygen_bond_angstrom": 2.64, "share_of_its_oxygens_on_Si": 0.6, "share_of_its_oxygens_on_Hf": 0.6}, "Th": {"effective_coordination_number": 6.14, "oxygen_bond_angstrom": 2.348, "share_of_its_oxygens_on_Si": 0.12, "share_of_its_oxygens_on_Hf": 0.8}}, "Si_O_Si_bridges": 43, "oxygens_on_one_Si": 10, "O_O_bonds": 0}, "structure_from_the_learned_potentials": {"cell_angstrom": [10.5, 10.5, 30.0], "elements": "Si Si Si Si O Si O O O O O O O O Si O Si O O O O Si Si O Si O Si Si O Si O Si O O Si O O Si Si O Si O O O Si O Si O O O O O O O O Si O O O Si O O O O O O Si O O O Si O O O O Hf Hf Hf O O Hf O Hf O Hf O O Hf O O Hf Hf O O Hf Hf O O Hf Hf O O O O Hf O O Hf O Hf O O Hf O O O O O O O Hf O O O O Hf Hf O O O O O Hf Hf O O O O O O O O Hf Hf Ba O Ba Th Th Th O O O O O O Th Th O O O Th O O O O", "tags": "1011010101001010100110011001000000101001000111001101111100101101010111101222222221111221111221211111112211122121212122121112112122111222121222221111111111111111111111", "positions_angstrom": [[5.616, 0.505, 13.32], [0.029, 0.477, 6.466], [5.223, 3.551, 12.624], [1.923, 2.233, 10.169], [0.359, 4.674, 5.827], [9.402, 2.582, 11.176], [9.82, 3.483, 7.849], [8.871, 1.265, 11.919], [0.684, 6.24, 8.036], [6.59, 10.455, 12.105], [0.181, 1.954, 5.814], [3.672, 9.9, 8.118], [0.076, 7.573, 10.286], [10.15, 7.222, 5.838], [4.323, 3.889, 9.781], [7.643, 7.976, 5.916], [10.334, 6.167, 9.446], [6.54, 6.491, 7.714], [8.519, 3.264, 5.546], [4.136, 9.903, 10.663], [4.049, 10.471, 13.103], [5.299, 6.483, 8.726], [2.772, 0.63, 7.516], [9.728, 10.399, 18.83], [8.181, 10.31, 11.705], [7.267, 3.893, 7.768], [9.726, 9.904, 8.987], [9.757, 7.272, 16.75], [4.418, 3.445, 8.217], [9.18, 8.419, 6.342], [9.658, 9.838, 5.666], [4.358, 3.107, 6.647], [4.987, 6.878, 5.635], [2.139, 1.494, 8.745], [10.248, 5.113, 12.298], [1.559, 10.446, 6.674], [2.878, 6.684, 14.836], [0.732, 6.16, 6.406], [6.57, 6.749, 6.125], [5.207, 7.966, 9.39], [3.713, 6.039, 6.298], [9.44, 8.628, 7.961], [3.912, 6.239, 7.902], [5.653, 2.143, 13.346], [3.92, 8.956, 9.385], [2.593, 8.043, 9.667], [8.556, 4.02, 8.723], [9.779, 0.637, 7.91], [3.827, 4.15, 13.263], [4.537, 2.01, 16.726], [2.232, 6.563, 5.905], [0.358, 2.403, 10.503], [5.095, 5.37, 9.905], [8.774, 9.205, 12.716], [8.377, 3.104, 10.032], [1.293, 8.631, 10.444], [7.074, 5.351, 5.475], [8.817, 5.601, 9.046], [9.41, 3.702, 12.349], [9.993, 3.36, 6.237], [0.237, 5.215, 10.733], [2.504, 1.336, 11.401], [3.708, 4.437, 5.95], [0.67, 9.925, 9.707], [3.584, 1.677, 6.558], [0.916, 4.892, 13.356], [7.146, 3.866, 6.143], [2.726, 3.663, 10.113], [1.414, 0.387, 15.023], [8.537, 9.97, 10.118], [3.091, 10.4, 11.805], [5.812, 2.971, 5.913], [6.88, 3.512, 17.14], [0.845, 6.634, 24.472], [7.848, 6.633, 24.465], [4.348, 0.015, 22.994], [6.097, 2.679, 24.095], [7.848, 0.017, 22.996], [6.097, 4.15, 22.702], [9.6, 6.678, 22.509], [9.597, 2.679, 24.102], [5.972, 0.011, 14.786], [6.257, 6.733, 20.313], [5.746, 3.259, 19.574], [8.592, 7.748, 14.068], [6.099, 6.677, 22.509], [9.598, 4.15, 22.711], [2.634, 7.233, 17.008], [2.762, 8.01, 18.979], [4.371, 5.913, 20.749], [1.115, 9.366, 19.175], [7.848, 5.264, 22.992], [7.844, 3.827, 24.522], [7.964, 2.703, 20.623], [0.848, 5.266, 22.998], [7.861, 9.394, 19.108], [0.829, 5.391, 20.841], [7.804, 5.4, 20.825], [7.768, 4.002, 19.02], [2.53, 1.507, 20.382], [8.49, 6.481, 16.033], [8.573, 1.664, 15.442], [2.594, 1.43, 22.512], [2.596, 9.403, 22.711], [9.572, 1.506, 20.253], [0.699, 7.857, 20.43], [6.458, 5.717, 18.582], [0.846, 0.017, 22.998], [6.099, 1.427, 22.512], [6.196, 1.546, 20.454], [2.594, 6.681, 22.514], [4.055, 8.758, 16.555], [4.348, 5.265, 22.993], [2.603, 0.216, 18.872], [4.349, 6.632, 24.468], [6.594, 0.577, 18.754], [9.596, 9.401, 22.706], [4.348, 3.824, 24.52], [4.377, 0.689, 20.89], [6.098, 9.399, 22.705], [2.467, 4.836, 14.556], [7.876, 0.144, 20.847], [8.034, 7.911, 20.51], [0.847, 1.384, 24.473], [9.2, 2.563, 18.441], [9.597, 6.579, 20.283], [2.597, 2.679, 24.098], [0.886, 0.176, 20.851], [7.846, 9.075, 24.522], [0.844, 9.077, 24.523], [7.552, 9.465, 17.019], [9.473, 5.161, 18.818], [2.447, 6.543, 20.318], [2.596, 7.929, 24.099], [4.348, 9.074, 24.522], [0.848, 3.827, 24.525], [0.721, 2.636, 20.254], [7.848, 1.384, 24.472], [6.684, 7.579, 14.4], [4.347, 1.382, 24.467], [2.598, 4.151, 22.709], [9.597, 1.43, 22.515], [6.098, 7.927, 24.095], [9.596, 7.928, 24.095], [4.845, 6.933, 12.85], [9.784, 8.478, 15.543], [8.08, 4.136, 14.75], [2.979, 0.362, 16.526], [6.686, 1.234, 16.596], [10.129, 0.313, 16.244], [6.283, 4.698, 12.938], [1.32, 9.13, 17.152], [2.436, 4.006, 16.312], [2.982, 3.008, 19.156], [1.057, 1.704, 17.263], [9.394, 7.809, 18.27], [4.493, 4.094, 17.855], [0.862, 3.768, 18.249], [6.054, 8.293, 19.0], [0.66, 6.46, 16.716], [5.051, 3.136, 11.023], [6.103, 7.635, 16.789], [4.435, 6.167, 16.835], [9.256, 6.234, 12.931], [2.484, 5.567, 18.517], [1.918, 9.22, 11.855]]}, "structure_after_r2SCAN": {"cell_angstrom": [10.5, 10.5, 30.0], "elements": "Si Si Si Si O Si O O O O O O O O Si O Si O O O O Si Si O Si O Si Si O Si O Si O O Si O O Si Si O Si O O O Si O Si O O O O O O O O Si O O O Si O O O O O O Si O O O Si O O O O Hf Hf Hf O O Hf O Hf O Hf O O Hf O O Hf Hf O O Hf Hf O O Hf Hf O O O O Hf O O Hf O Hf O O Hf O O O O O O O Hf O O O O Hf Hf O O O O O Hf Hf O O O O O O O O Hf Hf Ba O Ba Th Th Th O O O O O O Th Th O O O Th O O O O", "tags": "1011010101001010100110011001000000101001000111001101111100101101010111101222222221111221111221211111112211122121212122121112112122111222121222221111111111111111111111", "positions_angstrom": [[5.8, 0.367, 13.156], [0.029, 0.477, 6.466], [5.572, 3.416, 12.411], [1.986, 2.166, 10.214], [0.359, 4.674, 5.827], [9.47, 2.532, 11.101], [9.82, 3.483, 7.849], [8.877, 1.256, 11.854], [0.684, 6.24, 8.036], [6.705, 10.229, 11.955], [0.181, 1.954, 5.814], [3.672, 9.9, 8.118], [0.054, 7.531, 10.292], [10.15, 7.222, 5.838], [4.405, 3.832, 9.783], [7.643, 7.976, 5.916], [10.352, 6.146, 9.425], [6.54, 6.491, 7.714], [8.519, 3.264, 5.546], [4.037, 9.886, 10.69], [4.225, 10.38, 13.066], [5.299, 6.483, 8.726], [2.772, 0.63, 7.516], [10.579, 10.159, 18.363], [8.305, 10.258, 11.641], [7.267, 3.893, 7.768], [9.726, 9.904, 8.987], [10.593, 7.052, 16.303], [4.418, 3.445, 8.217], [9.18, 8.419, 6.342], [9.658, 9.838, 5.666], [4.358, 3.107, 6.647], [4.987, 6.878, 5.635], [2.139, 1.494, 8.745], [10.592, 4.996, 12.109], [1.559, 10.446, 6.674], [3.491, 6.588, 14.438], [0.732, 6.16, 6.406], [6.57, 6.749, 6.125], [5.176, 7.966, 9.389], [3.713, 6.039, 6.298], [9.44, 8.628, 7.961], [3.912, 6.239, 7.902], [5.889, 1.988, 13.142], [3.878, 8.955, 9.408], [2.552, 8.031, 9.636], [8.556, 4.02, 8.723], [9.779, 0.637, 7.91], [4.198, 4.107, 12.967], [5.281, 1.783, 16.433], [2.232, 6.563, 5.905], [0.398, 2.313, 10.405], [5.114, 5.356, 9.898], [9.077, 9.219, 12.58], [8.405, 3.084, 10.011], [1.274, 8.593, 10.467], [7.074, 5.351, 5.475], [8.817, 5.601, 9.046], [9.658, 3.659, 12.229], [9.993, 3.36, 6.237], [0.457, 5.109, 10.522], [2.49, 1.272, 11.478], [3.708, 4.437, 5.95], [0.657, 9.891, 9.723], [3.584, 1.677, 6.558], [1.287, 4.729, 13.108], [7.146, 3.866, 6.143], [2.844, 3.566, 10.206], [2.052, 0.148, 14.451], [8.521, 9.95, 10.048], [3.048, 10.328, 11.936], [5.812, 2.971, 5.913], [7.621, 3.258, 16.781], [1.737, 6.332, 24.012], [8.741, 6.332, 24.005], [5.24, -0.287, 22.534], [6.99, 2.378, 23.635], [8.74, -0.285, 22.536], [6.99, 3.848, 22.242], [10.492, 6.376, 22.049], [10.489, 2.377, 23.641], [6.234, -0.151, 14.591], [7.132, 6.478, 19.895], [6.598, 3.003, 19.198], [9.155, 7.669, 13.845], [6.991, 6.376, 22.049], [10.49, 3.848, 22.25], [3.426, 7.02, 16.586], [3.607, 7.784, 18.559], [5.244, 5.641, 20.264], [1.958, 9.101, 18.712], [8.74, 4.963, 22.532], [8.736, 3.525, 24.062], [8.829, 2.427, 20.21], [1.74, 4.965, 22.537], [8.751, 9.126, 18.678], [1.711, 5.1, 20.36], [8.676, 5.122, 20.369], [8.608, 3.738, 18.627], [3.406, 1.212, 19.912], [9.22, 6.358, 15.678], [9.221, 1.456, 15.025], [3.486, 1.128, 22.052], [3.489, 9.101, 22.251], [10.424, 1.225, 19.818], [1.567, 7.593, 19.995], [7.275, 5.494, 18.146], [1.738, -0.285, 22.537], [6.992, 1.125, 22.052], [7.054, 1.275, 20.02], [3.486, 6.379, 22.054], [4.831, 8.514, 16.186], [5.24, 4.964, 22.533], [3.426, -0.023, 18.362], [5.242, 6.33, 24.007], [7.466, 0.295, 18.342], [10.489, 9.1, 22.246], [5.241, 3.523, 24.06], [5.25, 0.391, 20.42], [6.991, 9.097, 22.245], [2.874, 4.772, 14.288], [8.764, -0.147, 20.397], [8.937, 7.635, 20.053], [1.739, 1.082, 24.012], [10.029, 2.314, 18.01], [10.486, 6.311, 19.84], [3.49, 2.377, 23.637], [1.776, -0.128, 20.391], [8.738, 8.774, 24.062], [1.737, 8.775, 24.063], [8.385, 9.231, 16.54], [10.301, 4.917, 18.352], [3.309, 6.296, 19.875], [3.488, 7.627, 23.639], [5.24, 8.772, 24.061], [1.74, 3.525, 24.065], [1.571, 2.322, 19.809], [8.74, 1.082, 24.011], [7.264, 7.362, 14.144], [5.239, 1.081, 24.006], [3.49, 3.85, 22.248], [10.489, 1.128, 22.055], [6.99, 7.626, 23.635], [10.489, 7.626, 23.635], [5.361, 6.794, 12.658], [10.613, 8.265, 15.124], [8.518, 4.061, 14.543], [3.728, 0.123, 15.993], [7.409, 0.992, 16.23], [10.869, 0.13, 15.791], [6.715, 4.482, 12.686], [2.16, 8.88, 16.667], [3.135, 3.801, 15.923], [3.8, 2.791, 18.766], [1.874, 1.45, 16.745], [10.342, 7.586, 17.839], [5.302, 3.883, 17.509], [1.681, 3.52, 17.865], [6.903, 8.081, 18.659], [1.439, 6.147, 16.173], [5.312, 3.004, 10.822], [6.83, 7.418, 16.472], [5.211, 5.894, 16.324], [9.679, 6.202, 12.654], [3.289, 5.357, 18.069], [1.88, 9.141, 11.892]]}, "run_times": ["melt and quench of 2 cells with the learned potential PET-MAD, 64 runs (166 atoms): 2,287 to 4,981 s each on 4 vCPUs (AMD EPYC, Intel Xeon).", "r²SCAN relaxation, 128 runs (166 atoms): 161 to 1,592 s each on 16 vCPUs (AMD EPYC, Intel Xeon).", "HSE06 single point, 4 runs (166 atoms): 442 to 631 s each on 16 vCPUs (AMD EPYC)."]}